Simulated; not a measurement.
{"formula": "LuIrSi", "space_group": "Pnma", "property": "Seebeck coefficient against doping and temperature", "of": {"carriers": "holes"}, "method": {"name": "Boltzmann equation at a constant relaxation time, on HSE06's bands with spin–orbit coupling, as our own script fitted them to its levels and r²SCAN's", "program": "The DFT code and BoltzTraP2 26.3.1", "known_error": "In our tests on five undoped semimetals at 300 K, it had the wrong sign in two, and missed the measured coefficients by 8 to 79 μV/K, while it gave another, Fe₂VAl, a false gap of about 1 eV. In later tests with the DFT code on ScAs and WSi₂, whose bands overlap by over 1 eV, it had the right signs, and missed their small coefficients by up to 7 μV/K. Our only test on a doped crystal whose bands overlap by over 0.1 eV in r²SCAN was Cu₃SbSe₄, which is really a semiconductor, and there it missed measured coefficients by up to 370 μV/K."}, "notes": ["Each mass is that of one parabolic band with as many holes and the same conductivity or Seebeck coefficient. Those are of the holes alone, and count the undoped crystal's own among them.", "The values without an axis are for grains of all orientations side by side.", "While one sign of carrier conducts, the coefficient depends on how the relaxation time changes with energy, and not on its length. The second set of values has scattering in proportion to the density of states, which in doped crystals missed measurements by more, nearly always falling short, and sometimes had the wrong sign. Among undoped semimetals it had the measured sign in CoSi, NbP, NbAs, TaAs and ScAs, but on r²SCAN's bands not in Fe₂VAl.", "Doping only moves the Fermi level in the static crystal's bands, which is crude at 10²¹ per cm³. Phonon drag and polarons are left out, and whether the crystal can be so doped or so heated isn't calculated."], "caution": "Some of these results are doubtful; see the notes after them.", "values": {"net_doping_per_cm3": [1e+18, 1e+19, 1e+20, 1e+21], "seebeck_coefficient_microvolt_per_K": {"300 K": [-8, -8, -8, 0], "600 K": [-12, -12, -11, 0], "900 K": [-13, -13, -12, 1]}, "seebeck_coefficient_with_scattering_by_density_of_states_microvolt_per_K": {"300 K": [-4, -4, -4, 8], "600 K": [-3, -3, -2, 13], "900 K": [-3, -3, -2, 9]}, "seebeck_coefficient_by_axis_microvolt_per_K": {"a": {"300 K": [-35, -35, -35, -29], "600 K": [-62, -62, -62, -50], "900 K": [-77, -77, -77, -64]}, "b": {"300 K": [-16, -16, -16, -11], "600 K": [-29, -29, -28, -18], "900 K": [-35, -35, -34, -17]}, "c": {"300 K": [11, 11, 11, 15], "600 K": [27, 27, 27, 27], "900 K": [40, 40, 39, 35]}}, "conductivity_over_relaxation_time_1e18_per_ohm_m_s": {"300 K": [71, 71, 71, 67], "600 K": [73, 73, 72, 70], "900 K": [76, 76, 75, 74]}, "conductivity_over_relaxation_time_by_axis_1e18_per_ohm_m_s": {"a": {"300 K": [37, 37, 36, 25], "600 K": [40, 40, 38, 28], "900 K": [43, 43, 42, 31]}, "b": {"300 K": [89, 88, 87, 74], "600 K": [91, 91, 89, 78], "900 K": [95, 95, 93, 83]}, "c": {"300 K": [88, 88, 89, 100], "600 K": [89, 89, 90, 100], "900 K": [90, 90, 91, 110]}}, "undoped_seebeck_coefficient_microvolt_per_K": {"300 K": -8, "600 K": -12, "900 K": -13}, "undoped_seebeck_coefficient_with_scattering_by_density_of_states_microvolt_per_K": {"300 K": -4, "600 K": -3, "900 K": -3}, "undoped_seebeck_coefficient_by_axis_microvolt_per_K": {"a": {"300 K": -35, "600 K": -62, "900 K": -77}, "b": {"300 K": -16, "600 K": -29, "900 K": -35}, "c": {"300 K": 11, "600 K": 27, "900 K": 40}}, "undoped_conductivity_over_relaxation_time_1e18_per_ohm_m_s": {"300 K": 71, "600 K": 73, "900 K": 76}, "undoped_conductivity_over_relaxation_time_by_axis_1e18_per_ohm_m_s": {"a": {"300 K": 37, "600 K": 40, "900 K": 43}, "b": {"300 K": 89, "600 K": 91, "900 K": 95}, "c": {"300 K": 88, "600 K": 89, "900 K": 90}}, "undoped_carriers_of_each_sign_per_cm3": {"300 K": 8.4e+20, "600 K": 9e+20, "900 K": 1e+21}, "fermi_level_below_the_valence_band_top_eV": {"300 K": [0.31, 0.31, 0.31, 0.4], "600 K": [0.31, 0.31, 0.32, 0.4], "900 K": [0.31, 0.31, 0.32, 0.4]}, "conductivity_mass_in_electron_masses": {"300 K": [0.64, 0.64, 0.65, 0.79], "600 K": [0.68, 0.68, 0.69, 0.8], "900 K": [0.73, 0.73, 0.74, 0.84]}, "seebeck_mass_in_electron_masses": {"300 K": [0.77, 0.77, 0.78, 0.96], "600 K": [0.86, 0.86, 0.87, 0.95], "900 K": [0.91, 0.91, 0.92, 0.95]}, "highest_power_factor_over_relaxation_time_1e10_W_per_m_K2_s": {"600 K": 0.00079, "900 K": 0.0094}, "doping_at_that_power_factor_per_cm3": {"600 K": 1e+21, "900 K": 1e+21}, "seebeck_coefficient_at_that_power_factor_microvolt_per_K": {"600 K": 0, "900 K": 1}, "overlap_of_these_bands_eV": 0.55}, "structure": {"cell": {"a": 6.668, "b": 4.143, "c": 7.385}, "sites": [["Lu", "4c", 0.0063, 0.25, 0.1873], ["Ir", "4c", 0.1584, 0.25, 0.564], ["Si", "4c", 0.2948, 0.25, 0.8858]], "relaxed_in": "r²SCAN", "starting_structure": "a measured one from the Crystallography Open Database"}, "ground_state": {"method": "r²SCAN", "program": "dft", "energy_above_hull_meV_per_atom": 0, "magnetic_order": "none"}, "notes_on_the_results": {"notes": ["The bands are r²SCAN's, corrected by a fit to HSE06's own levels at 52 k-points. Near the edges the fit misses a point that is left out of it by about 10 meV, on average.", "The bands have an overlap of 0.55 eV, against an overlap of 0.68 eV in r²SCAN with spin–orbit coupling. A narrow gap or an overlap can change much with the method, and these results with it. HSE06 was made self-consistent on a thin k-mesh, which can widen a narrow gap by about 0.05 eV.", "Within 0.3 eV of their top, the valence bands have maxima at the zone-boundary point k = (0.5, 0, 0) (one valley, shared by 2 bands) and at Γ (one valley, 0.08 eV lower). Here k is in the reciprocal axes of the conventional cell. Valleys with a barrier of under 15 meV between them count as one.", "BoltzTraP2 interpolated the bands from 788 k-points that symmetry leaves distinct, and misses further points in and around the overlap by about 2 meV.", "If the real crystal has a gap, even HSE06 may leave it too narrow or closed, since the structure was relaxed without one, which can move the bonds that set it.", "The undoped crystal's own electrons and holes change the coefficient by 10 μV/K or more up to 10²¹ per cm³ at 300 K, up to 10²¹ at 600 K and up to 10²¹ at 900 K, and the second set's often at heavier doping and lower temperature too. Those values, of which some even have their sign reversed, hang on the overlap, and on giving electrons and holes the same relaxation time.", "The undoped values hang on the overlap, and the coefficient above all on the assumption that electrons and holes have the same relaxation time.", "The highest power factor is sought among the dopings of 10¹⁷ to 10²¹ per cm³ that give the coefficient the carriers' own sign, and leave the Fermi level within 0.5 eV of the overlap. At 600 and 900 K it is still rising at one of those limits. At 300 K there is no such doping. At 600 and 900 K its coefficient is under 100 μV/K in size, so the carriers' own conduction of heat would leave a poor thermoelectric."]}, "run_times": {"this_property": ["r²SCAN+SOC single point with band energies, 18 runs (12 atoms, 240 k-points): from 14 s (bands at 10 k-points) to 2.0 min (bands at 63 k-points) on 16 vCPUs, summing to 14 min.", "Gaussian-process model of a hybrid's correction to the bands, 4 runs: 2 to 3 s each on 4 vCPUs (Intel Xeon), summing to 9 s.", "HSE06+SOC single point with band energies, 6 runs (12 atoms, 24 k-points, light settings): from 86 s to 3.4 min (both of those: bands at 6 k-points) on 32 vCPUs (Intel Xeon), summing to 13 min.", "BoltzTraP2, band interpolation and Boltzmann transport (12 atoms, 10 bands, 788 irreducible k-points): 25 s on 4 vCPUs (Intel Xeon).", "BoltzTraP2, band interpolation and search for valleys (12 atoms, 10 bands, 788 irreducible k-points): 21 s on 4 vCPUs (Intel Xeon).", "Together these used 11 vCPU-hours."]}}